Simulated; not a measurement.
{"formula": "CaMg5Zn2", "space_group": "Immm", "property": "electric field gradients and quadrupole couplings", "method": {"name": "r²SCAN", "program": "dft", "known_error": "In our tests on 74 crystals, 83 quadrupole couplings of various elements lay typically 10% from the measured ones, and within 25% four times in five, though small ones can be far off."}, "notes": ["The gradients are for atoms at rest. Vzz is the tensor's principal value of largest size. A coupling is the size of eQVzz/h, for the isotope's tabulated quadrupole moment Q (Stone, IAEA, INDC(NDS)-0833, 2021). A site's number counts its element's sites in the structure's order."], "caution": "Some of these results are doubtful; see the notes after them.", "values": {"sites": {"Ca": {"Vzz_1e21_V_per_m2": 1.8, "asymmetry": 0.2, "isotope": "43Ca", "quadrupole_coupling_size_MHz": 1.78, "highest_NQR_line_MHz": 0.38}, "Mg1": {"Vzz_1e21_V_per_m2": -1.14, "asymmetry": 0.14, "isotope": "25Mg", "quadrupole_coupling_size_MHz": 5.48, "highest_NQR_line_MHz": 1.64}, "Mg2": {"Vzz_1e21_V_per_m2": -0.73, "asymmetry": 0.46, "isotope": "25Mg", "quadrupole_coupling_size_MHz": 3.49, "highest_NQR_line_MHz": 1.01}, "Zn": {"Vzz_1e21_V_per_m2": 3.49, "asymmetry": 0.17, "Vzz_axis": "along a", "isotope": "67Zn", "quadrupole_coupling_size_MHz": 10.3, "highest_NQR_line_MHz": 3.07}}}, "structure": {"cell": {"a": 3.789, "b": 8.598, "c": 10.971}, "sites": [["Ca", "2a", 0, 0, 0], ["Mg", "2d", 0.5, 0, 0.5], ["Mg", "8l", 0, 0.1975, 0.3509], ["Zn", "4j", 0.5, 0, 0.2358]], "relaxed_in": "r²SCAN", "starting_structure": "a calculated one from the Alexandria database"}, "ground_state": {"method": "r²SCAN", "program": "dft", "energy_above_hull_meV_per_atom": 13, "magnetic_order": "none"}, "notes_on_the_results": {"notes": ["At Ca, Mg1 and Mg2, a coarser mesh of k-points may change the gradient by up to a quarter, or by 0.04 × 10²¹ V/m² where it is small."]}, "run_times": {"this_property": ["r²SCAN single point with electric field gradients, 2 runs (8 atoms): 14 s (1,080 k-points) and 15 s (2,304 k-points) on 16 vCPUs (AMD EPYC)."]}}